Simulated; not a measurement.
{"formula": "GaCr2Te4", "space_group": "Fd-3m", "property": "band gap", "method": {"name": "HSE06, without phonons or spin–orbit coupling", "program": "dft", "known_error": "In our tests HSE06 left no gap in two magnets that are measured to have one of about 1 eV or more."}, "notes": ["The calculation keeps the crystal's symmetry, so it could miss a gap that needs orbitals or charges to order, or atoms to pair.", "The remaining notes are on the crystal's structure and ground state.", "r²SCAN+rVV10 can give a metal moments that are too large, or that the real one lacks, and can choose the wrong order."], "values": {"band_gap_eV": 0.0}, "structure": {"origin_choice": 2, "cell": {"a": 11.475}, "sites": [["Ga", "8a", 0.125, 0.125, 0.125], ["Cr", "16d", 0.5, 0.5, 0.5], ["Te", "32e", 0.2599, 0.2599, 0.2599]], "relaxed_in": "r²SCAN+rVV10", "starting_structure": "a calculated one from the Alexandria database"}, "ground_state": {"method": "r²SCAN+rVV10", "program": "dft", "energy_above_hull_meV_per_atom": 31, "band_gap_eV": 0.0, "band_gap_with_spin_orbit_eV": 0.0, "magnetic_order": "ferromagnetic"}, "notes_on_the_results": {"notes": ["Neither spin has a gap at the Fermi level in HSE06."]}, "run_times": {"this_property": ["HSE06 single point with band energies (14 atoms, 4×4×4 k-mesh, bands at 4 k-points, spin-polarised): 91 s on 16 vCPUs (AMD EPYC).", "HSE06 single point with band energies (14 atoms, 4×4×4 k-mesh, bands at 4 k-points, spin-polarised): 69 s on 32 vCPUs (Intel Xeon).", "PBEsol+U single point, 6 runs (14 atoms, 2×2×2 k-mesh, spin-polarised): 8 to 16 s each on 4 vCPUs, summing to 78 s.", "PBEsol+U search for the lowest filling of the orbitals (14 atoms, 2×2×2 k-mesh, spin-polarised, light settings): 10 s on 4 vCPUs (Intel Xeon).", "Together these used 67 vCPU-minutes."]}}